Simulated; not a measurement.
{"formula": "LiPN2", "space_group": "P4_32_12", "property": "refractive index and optical absorption", "method": {"name": "r²SCAN by independent particles, moved to HSE06's gap, without excitons, local fields, phonons or spin–orbit coupling", "program": "dft", "known_error": "In our tests on 54 crystals with direct gaps over 1.2 eV, it missed the refractive index measured below the gap by 3% on average, while Abbe numbers were about a quarter too high, and absorption near the edge was often only half the measured."}, "notes": ["Coordinates of k are in the reciprocal axes of the conventional cell.", "The remaining notes are on the crystal's structure and ground state.", "The gap in r²SCAN is typically 20 to 30% too narrow, by our tests."], "structure": {"cell": {"a": 4.829, "c": 6.44}, "sites": [["Li", "4a", 0.1998, 0.1998, 0], ["P", "4a", 0.8137, 0.8137, 0], ["N", "8b", 0.1474, 0.7754, 0.0409]], "relaxed_in": "r²SCAN", "starting_structure": "a calculated one from the Open Quantum Materials Database"}, "values": {"refractive_index_at_long_wavelengths": 1.96, "electronic_permittivity": 3.82, "refractive_index_at_589_nm": 1.98, "refractive_index_at_589_nm_by_polarisation": {"across c": 1.99, "along c": 1.98}, "birefringence_at_long_wavelengths": 0.006, "birefringence_at_589_nm": 0.008, "abbe_number": 50, "onset_of_direct_absorption_at_1_per_μm_eV": 5.96, "onset_above_band_gap_eV": 0.12, "onset_of_direct_absorption_at_10_per_μm_eV": 6.97, "direct_absorption_at_589_nm_per_μm": 0, "efficiency_of_an_ideal_solar_cell_0.5_μm_thick_by_direct_absorption_percent": 0.0}, "ground_state": {"method": "r²SCAN", "program": "dft", "energy_above_hull_meV_per_atom": 19, "magnetic_order": "none"}, "notes_on_the_results": {"notes": ["Every transition is moved up by 0.85 eV, which makes the least direct gap 5.92 eV, as in HSE06. The band gap in HSE06 is 5.84 eV, and without phonons nothing is absorbed between the two.", "The transition across r²SCAN's least direct gap, at a point near k = (0, 0, 0.12), is allowed: its Kane energy 2|p|²/m is 1.46 eV, as a mean over polarisations (2.2 across c and 0.00 along c).", "Some polarisation reaches 1 per μm at 5.94 eV, and at 6.83 eV all of them do, a spread of 0.89 eV. By axis, it is first reached at 5.94 eV across c and 6.83 eV along c.", "Up to 13 eV, the mean ε₂, smoothed by 0.1 eV, has peaks of 6.2 at 8.8 eV and 6.4 at 9.4 eV.", "The onsets share the error of HSE06's gap. In our tests on crystals other than halides to which it gave 4 to 6 eV, HSE06 missed 14 measured band gaps by 0.4 eV on average, nearly always too narrow, and 28 edges of absorption by as much, either way.", "The remaining notes are on the crystal's structure and ground state.", "The crystal lies 19 meV per atom above another structure of this formula, a measured one (COD 1540914) in space group I-42d."]}, "run_times": {"this_property": ["HSE06 single point with band energies (16 atoms, 32 k-points, bands at 3 k-points): 13 s on 16 vCPUs (Intel Xeon).", "r²SCAN single point with independent-particle optics (16 atoms, 96 k-points, 48-point k-mesh for the optics, 74 bands, k·p interpolation between the k-points): 28 s on 4 vCPUs (Intel Xeon).", "r²SCAN single point with independent-particle optics (16 atoms, 96 k-points, 1 k-point for the optics, 27 empty bands): 13 s on 4 vCPUs (Intel Xeon).", "Together these used 6.2 vCPU-minutes."]}}